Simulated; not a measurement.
{"formula": "Sc2V4O9", "space_group": "P2/c", "property": "a calculation that gave no result", "of": {"calculation": "the electrons' response", "settings": {"functional": "hse06"}}, "method": {"name": "the electrons' response in HSE06, for the crystal as relaxed in r²SCAN+U (U = 1 eV on V)", "program": "dft"}, "notes": ["The remaining notes are on the crystal's structure and ground state.", "In our tests on oxides, the gap in r²SCAN with a U missed measured ones by 0.5 eV on average, and was about as often too wide as too narrow.", "r²SCAN+U can choose the wrong magnetic order, or give one to a crystal that really has none.", "With a U, an order of the d orbitals can distort a crystal far more than it really does."], "structure": {"cell": {"a": 8.897, "b": 5.155, "c": 16.529, "beta": 122.29}, "sites": [["Sc", "4g", 0.1063, 0.2486, 0.3553], ["Sc", "4g", 0.3924, 0.2433, 0.6449], ["V", "4g", 0.0667, 0.2545, 0.9857], ["V", "4g", 0.2337, 0.2461, 0.8147], ["V", "4g", 0.2696, 0.2568, 0.1856], ["V", "4g", 0.4326, 0.2577, 0.0156], ["O", "2e", 0, 0.9419, 0.25], ["O", "2f", 0.5, 0.435, 0.25], ["O", "4g", 0.022, 0.1009, 0.0824], ["O", "4g", 0.154, 0.407, 0.2496], ["O", "4g", 0.1589, 0.4402, 0.5832], ["O", "4g", 0.1862, 0.3856, 0.9193], ["O", "4g", 0.3137, 0.1106, 0.0835], ["O", "4g", 0.3431, 0.0496, 0.4197], ["O", "4g", 0.3452, 0.0936, 0.7521], ["O", "4g", 0.4835, 0.4138, 0.9164]], "relaxed_in": "r²SCAN+U (U = 1 eV on V)", "starting_structure": "a calculated one from the Alexandria database"}, "ground_state": {"method": "r²SCAN+U", "program": "dft", "energy_above_hull_meV_per_atom": 36, "magnetic_order": "antiferromagnetic"}, "notes_on_the_results": {"notes": ["It was stopped before it finished.", "The remaining notes are on the crystal's structure and ground state.", "The crystal's relaxation began in space group P-3c1 with 30 atoms in the primitive cell, and didn't keep that symmetry.", "Against the structure on which the magnetic orders were first compared, the lowest one's relaxation shifts atoms by up to 0.07 Å."]}, "run_times": {"this_calculation": ["HSE06 single point, unfinished (120 atoms, 8 k-points, spin-polarised): 5.0 h on 32 vCPUs (AMD EPYC)."]}}